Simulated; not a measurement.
{"formula": "SrZnMnF6", "space_group": "P312", "property": "dielectric response", "method": {"name": "r²SCAN+U (U = 1.7 eV on Mn) finite displacements for the vibrations and the Born charges, by forces and Berry phases, and HSE06 perturbation theory for the electronic permittivity, at 0 K, in its magnetic order", "program": "dft", "known_error": "In our tests of this method on magnetic insulators in which HSE06 gave a value, most of them with a U, the electronic permittivity was typically 5% from the measured one (12 crystals, whose mean errors reached 10%), and the static one typically 7% (15, many measured at room temperature, whose mean errors reached 21%)."}, "notes": ["Perturbation theory here doesn't take r²SCAN with spin, so the electronic permittivity is HSE06's, on the same structure.", "The indices and the reflectance, at normal incidence, hold well below the gap and above the vibrations, and the polarisability is by Clausius and Mossotti's relation. A single permittivity is a mean over directions, and the single index and the reflectance follow from the mean electronic permittivity. The principal indices are listed lowest first, and the birefringence is their spread.", "Tensors have x along a and y in the plane of a and b, and a Born tensor is that of the atom at its site's listed position, with a row for each direction of the field.", "The listed frequencies are harmonic, at Γ and transverse, with each degenerate set given once. Stability away from Γ wasn't calculated.", "The static permittivity is for a cell that keeps its shape, so it leaves out any part from a piezoelectric strain.", "The remaining notes are on the crystal's structure and ground state.", "In our tests on five chlorides and bromides, the gap in r²SCAN with a U was up to 1.5 eV too narrow. We have tested no fluoride, whose gap may be several eV too narrow.", "r²SCAN+U can choose the wrong magnetic order, or give one to a crystal that really has none."], "caution": "The crystal's structure or ground state is in some doubt; see the notes after the results.", "structure": {"cell": {"a": 5.428, "c": 5.188}, "sites": [["Sr", "1a", 0, 0, 0], ["Zn", "1d", "1/3", "2/3", 0.5], ["Mn", "1f", "2/3", "1/3", 0.5], ["F", "6l", 0.0114, 0.3654, 0.283]], "relaxed_in": "r²SCAN+U (U = 1.7 eV on Mn)", "starting_structure": "a calculated one from the Alexandria database"}, "values": {"static_permittivity": 7.52, "electronic_permittivity": 2.1, "ionic_permittivity": 5.41, "refractive_index": 1.45, "principal_refractive_indices": [1.434, 1.459, 1.459], "birefringence": 0.025, "reflectance_below_the_gap": 0.034, "electronic_polarisability_Å3_per_formula_unit": 8.5, "static_permittivity_tensor": [[6.93, 0, 0], [0, 6.93, 0], [0, 0, 8.7]], "electronic_permittivity_tensor": [[2.13, 0, 0], [0, 2.13, 0], [0, 0, 2.06]], "born_charges_e": [{"site": "Sr", "mean": 2.48, "tensor": [[2.39, 0, 0], [0, 2.39, 0], [0, 0, 2.66]]}, {"site": "Zn", "mean": 2.16, "tensor": [[2.29, 0, 0], [0, 2.29, 0], [0, 0, 1.91]]}, {"site": "Mn", "mean": 2.22, "tensor": [[2.39, 0, 0], [0, 2.39, 0], [0, 0, 1.88]]}, {"site": "F", "mean": -1.14, "tensor": [[-1.22, -0.08, 0.17], [-0.07, -1.13, -0.31], [0.18, -0.32, -1.08]]}], "infrared_active_frequencies_cm-1": [79, 114, 120, 138, 172, 222, 230, 249, 296, 317, 331, 338, 392], "permittivity_that_each_adds": [1.48, 0.16, 0.21, 1.28, 0.33, 0.02, 0.01, 0.0, 0.03, 1.35, 0.04, 0.52, 0.0], "other_optical_frequencies_cm-1": [202, 397, 436], "highest_polar_longitudinal_frequency_cm-1": 463}, "ground_state": {"method": "r²SCAN+U", "program": "dft", "energy_above_hull_meV_per_atom": 27, "magnetic_order": "ferromagnetic", "kind_of_order_is_decided_in_this_method": false}, "notes_on_the_results": {"notes": ["Of the 5.41 that the ions add to the mean permittivity, 1.48 comes from the vibration at 79 cm⁻¹ (kinetic energy 61% F and 26% Sr), 1.35 from that at 317 cm⁻¹ (71% F, 18% Mn and 10% Zn) and 1.28 from that at 138 cm⁻¹ (53% Sr and 43% F). The polar vibrations' mean frequency, weighted by what each adds and taken over inverse squares, is 123 cm⁻¹.", "The lowest optical vibration's kinetic energy is 61% F and 26% Sr, and the highest one's 100% F.", "For comparison, the crystal was relaxed again and calculated wholly in PBEsol, with a U of 3.9 eV on Mn. Its volume there is 0.3% smaller. Its gap on the k-mesh is then 3.51 eV. That gives a mean electronic permittivity of 2.30 and a static one of 7.88, with the lowest vibration at 83 cm⁻¹. That relaxation, and any run in PBEsol with phonons or Berry phases, count in this record's times, but not in its values.", "The remaining notes are on the crystal's structure and ground state.", "The magnetic order is undecided, since the lowest states are too close to rank with confidence.", "The gap depends on the order: in r²SCAN+U and on the same k-points, another state, with opposed spins and no net moment, has a gap that is 0.17 eV wider."]}, "run_times": {"this_property": ["r²SCAN+U finite-difference Γ-point phonons with their ground state (9 atoms, 81 k-points, spin-polarised): 33 s on 16 vCPUs (AMD EPYC).", "r²SCAN+U single point with Berry-phase polarisation, 10 runs (9 atoms, 5×5×5 k-mesh, spin-polarised): 9 to 26 s each on 4 vCPUs (AMD EPYC), summing to 3.5 min.", "HSE06 single point (9 atoms, 3×3×3 k-mesh, spin-polarised): 16 s on 16 vCPUs (AMD EPYC).", "HSE06 DFPT permittivity and Born charges with their ground state (9 atoms, 3×3×3 k-mesh, further k-points of its own for the field's response, spin-polarised): 1.7 min on 16 vCPUs (AMD EPYC).", "PBEsol+U single point, 2 runs (9 atoms, spin-polarised): 8 s (81 k-points) and 14 s (7×7×7 k-mesh) on 4 vCPUs (AMD EPYC).", "PBEsol+U relaxation (9 atoms, 81 k-points, spin-polarised, 5 steps): 16 s on 4 vCPUs (AMD EPYC).", "PBEsol+U single point with band energies, 3 runs (9 atoms, 7×7×7 k-mesh, spin-polarised): from 16 s (bands at 12 k-points) to 22 s (bands at 66 k-points) on 4 vCPUs (AMD EPYC), summing to 56 s.", "PBEsol+U DFPT Γ-point phonons, permittivity and Born charges with their ground state (9 atoms, 81 k-points, further k-points of its own for the field's response, spin-polarised): 25 s on 16 vCPUs (AMD EPYC).", "Together these used 67 vCPU-minutes."]}}